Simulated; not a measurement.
{"formula": "Sr3Ga2Sn3", "space_group": "Cmcm", "property": "orbital make-up of the electronic states", "method": {"name": "r²SCAN, with Löwdin's projections of the states", "program": "our DFT code", "known_error": "In our tests on 61 crystals, our DFT code and VASP agreed within 0.05 eV on a centre and 1 point on a share nine times in ten, but another choice of orbitals often changes a share by 10 to 60% of itself, and typically moves a centre by 0.1 eV, or by 0.3 for an early metal's d and 0.7 for a metal's p."}, "notes": ["Our DFT code projects the states on free atoms' orbitals, made orthogonal by Löwdin's method, and our own script averages over energy, so counts and shares are approximate.", "A shell's centre is the mean energy of the middle 80% of its filled states, over all its element's atoms, and its marks are the means around their 10% and 90% points. Its count includes its share of the bonds, so a formally empty shell has one too.", "Energies are from the Fermi level, and states are counted down to −17 eV. A shell may have gaps between its marks, so its centre is a mean and needn't be a level. Weight in a distant band can pull a mark far out, and the centre too.", "Densities of states are of both spins, and are converged to about 5%, except beside narrow peaks and in dips. Those at the Fermi level are averaged over about 0.1 eV, so beside a steep edge they take in its tail.", "The rest of the states lies in shells that aren't named, such as most elements' outer s, or in no orbital, as between the atoms. Most metals' empty p shells aren't projected on, so their neighbours' counts and shares take in part of that weight.", "The empty d shell of Sr is projected on for the shares, and not for the counts.", "The d shell of Sr is wide enough to take in part of the neighbours' states, so its weight at the Fermi level can be too high.", "These states are calculated without spin–orbit coupling, which would split Sn 5p."], "structure": {"cell": {"a": 4.755, "b": 12.261, "c": 16.064}, "sites": [["Sr", "4c", 0, 0.1607, 0.25], ["Sr", "8f", 0, 0.4323, 0.1078], ["Ga", "8f", 0, 0.2605, 0.6017], ["Sn", "4c", 0, 0.8682, 0.25], ["Sn", "8f", 0, 0.1367, 0.0467]], "relaxed_in": "r²SCAN", "starting_structure": "a calculated one from the Alexandria database"}, "values": {"filled_shells": {"Ga 4s": {"electrons_per_atom": 1.3, "centre_eV": -6.68, "lower_mark_eV": -9.5, "upper_mark_eV": -3.1}, "Ga 4p": {"electrons_per_atom": 2.4, "centre_eV": -3.26, "lower_mark_eV": -7.9, "upper_mark_eV": -1.0}, "Sn 5s": {"electrons_per_atom": 1.5, "centre_eV": -7.3, "lower_mark_eV": -9.4, "upper_mark_eV": -3.2}, "Sn 5p": {"electrons_per_atom": 3.3, "centre_eV": -2.33, "lower_mark_eV": -5.6, "upper_mark_eV": -0.6}}, "states_at_the_fermi_level_per_eV_per_atom": 0.27, "mean_states_per_eV_per_atom_in_ranges_from_the_fermi_level": {"−1.5 to 0 eV": 0.38, "−0.3 to 0 eV": 0.34, "0 to 0.3 eV": 0.31, "0 to 1.5 eV": 0.55}, "shares_at_the_fermi_level_percent": {"Sn 5p": 35, "Sr 4d": 34, "Ga 4p": 14, "Ga 4s": 5, "Sn 5s": 4, "the rest": 8}, "states_at_the_fermi_level_per_eV_per_atom_of_its_element": {"Sr 4d": 0.25, "Ga 4s": 0.055, "Ga 4p": 0.15, "Sn 5s": 0.029, "Sn 5p": 0.26}}, "ground_state": {"method": "r²SCAN", "program": "our DFT code", "energy_above_hull_meV_per_atom": 83, "magnetic_order": "none"}, "notes_on_the_results": {"notes": ["Within 1.5 eV of the Fermi level the density of states, per eV and atom and averaged over about 0.1 eV, is highest (0.78) at +0.50 eV. Within 1.5 eV of the Fermi level it is lowest (0.24) at +0.05 eV."]}, "run_times": {"this_property": ["Our DFT code, r²SCAN single point with density of states, 2 runs (16 atoms, 192 k-points, 900-point k-mesh for the density of states): 2.3 to 3.1 min each on 16 vCPUs (Intel Xeon).", "Of these, the runs added for the analysis of the shells (methods run: r²SCAN) used 50 vCPU-minutes.", "Of these, the runs added for the analysis of the Fermi level (methods run: r²SCAN) used 37 vCPU-minutes.", "A calculation may also rest on runs that weren't added for it."]}}